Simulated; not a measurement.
{"material": "amorphous SiO₂/largely crystalline HfO₂ with an oxide layer of Pr, at 10.9×10¹⁴ cations/cm²", "family": "thinner and thicker dipole layers between amorphous silica and largely crystalline hafnia", "design": {"dopant": "Pr", "codopant": null, "share": 50, "cations": 12}, "added_cations_1e14_per_cm2": {"Pr": 10.88}, "method": "Learned potentials made this structure. NEP89 quenched the two films, and PET-MAD relaxed them, and then, with every mass set to 25 u, melted the middle of the stack at 5000 K, held it at 3200 K for 4.5 ps, cooled it to 1400 K in 9 ps and then to 100 K, and relaxed it. r²SCAN in our DFT code at 500 eV (PAW, Γ point, dipole correction) then relaxed it for up to 12 steps, towards 0.12 eV/Å. Atoms tagged 0 stayed where the potentials put them, and those tagged 2 moved as one body. The undoped stacks' and crystalline oxides' values were calculated beforehand in our DFT code, with the same PAW files. A threshold shift is the vacuum step of a blank, which is the same stack with a layer of HfO₂, less this stack's. The learned potential is poor for open 4f shells, so it melted La in place of Pr, and only the DFT relaxation tells the two apart. There Pr is trivalent, with its 4f electrons held in the core, so their levels are left out of the gap. The blank's layer has as many cations as this one. What HSE06 adds to the blank is taken from a blank with eight. No cell was tested for whether bonds still join the silica to the hafnia.", "check_against_measurements": "At this dose the method failed its check. With La, Al and Y, mean shifts from the blank were 0.37 V off, where predicting no shift gives 0.29, though the three came out in the measured order. From the stack with no layer, which wasn't the check's zero, they were 0.20 V off. The measured values were interpolated or scaled from other doses, and the other elements and quantities are unchecked at this one. No measured shift was compared for Pr.", "limits": "There is no silicon channel, gate metal or fixed charge, and the layer was put at the interface by hand. The potentials have no explicit long-range electrostatics. PET-MAD's energies favour large dipoles more than r²SCAN's do, so it probably exaggerates differences between layers. The slab's free faces can set its gap. The melt's height is fixed by an assumed volume for each oxide, which the added thickness mostly repeats.", "note": "This is one small glass. Its step scatters from glass to glass by 0.6 to 1.2 V, depending on the layer, so only the mean of many is a prediction. A state's shares are as our DFT code divides it among the atoms, and another division would give other shares.", "caution": "Some of these results are doubtful; see the notes after them.", "zero_of_the_shifts": "The blank only adds HfO₂ to HfO₂, which should shift nothing, yet its vacuum step lies 0.41 ± 0.05 V from that of the stack with no layer, for an unknown cause. So the zero of these shifts is unsure by about that much, and those from the blank were mostly more negative than the measured ones.", "threshold_shift_of_all_cells_V": {"mean": -0.858, "standard_error": 0.08, "cells": 127, "mean_from_the_stack_with_no_layer": -0.445}, "r2SCAN": {"vacuum_step_hafnia_less_silica_eV": 0.379, "slab_gap_eV": 4.325, "highest_filled_state_shares": {"Si": 0.0, "O": 0.95, "Hf": 0.04, "Pr": 0.01}, "lowest_empty_state_shares": {"Si": 0.0, "O": 0.4, "Hf": 0.57, "Pr": 0.03}, "threshold_shift_V": -1.118, "largest_force_left_eV_per_angstrom": 0.094, "dopants": {"Pr": {"effective_coordination_number": 6.15, "oxygen_bond_angstrom": 2.451, "share_of_its_oxygens_on_Si": 0.45, "share_of_its_oxygens_on_Hf": 0.5}}, "Si_O_Si_bridges": 40, "oxygens_on_one_Si": 16, "O_O_bonds": 0}, "structure_from_the_learned_potentials": {"cell_angstrom": [10.5, 10.5, 32.0], "elements": "Si O O Si Si Si Si O O Si Si O Si O O O O O O Si O O Si O O O O Si O Si O Si O O O O O O Si O O O Si O Si O Si Si O Si O Si Si O O Si O O O O O O O Si O Si O O O O O O O O O O Hf O O O O O O Hf Hf O Hf Hf Hf Hf O Hf O O Hf Hf Hf O O O O O O Hf Hf O O O O O O O Hf O O Hf O O O O O Hf O Hf O O O O O O O Hf O Hf O Hf Hf O O O Hf O Hf Hf O Pr O O O Pr O Pr O O O Pr O Pr O O Pr O O O O Pr O Pr Pr O Pr Pr Pr O", "tags": "111001111100101010001101100110101000101010111000011100101001101101110101111211211211111112111211211121221121112122111221211122121221121121112211111111111111111111111111111111", "positions_angstrom": [[4.419, 8.456, 16.03], [9.883, 1.184, 12.164], [7.834, 1.884, 13.727], [3.596, 3.694, 6.706], [5.059, 10.08, 8.526], [0.37, 8.201, 15.301], [1.986, 4.816, 12.385], [8.662, 7.299, 12.845], [10.421, 6.619, 15.461], [2.74, 9.493, 13.713], [6.963, 6.134, 8.294], [6.933, 4.547, 8.584], [9.262, 8.77, 12.89], [4.485, 0.013, 5.316], [4.076, 9.337, 14.702], [4.47, 0.942, 7.83], [3.106, 8.895, 12.242], [0.477, 1.61, 7.973], [4.698, 9.013, 7.378], [1.615, 8.083, 7.165], [5.798, 9.086, 16.589], [10.415, 5.93, 9.411], [4.222, 6.594, 6.659], [1.738, 0.641, 10.94], [0.015, 9.202, 11.968], [10.227, 4.294, 7.316], [6.672, 10.283, 8.693], [10.418, 4.988, 15.823], [3.333, 8.527, 17.231], [5.058, 1.201, 6.313], [1.34, 4.534, 16.41], [3.952, 9.093, 5.915], [9.964, 10.498, 9.784], [4.401, 7.62, 5.378], [2.312, 8.982, 5.956], [0.42, 6.954, 7.093], [4.947, 5.358, 10.115], [8.428, 6.353, 7.591], [5.392, 4.126, 9.161], [5.656, 6.439, 7.402], [2.396, 5.493, 10.905], [4.059, 3.789, 8.254], [4.552, 9.202, 11.533], [5.15, 10.431, 12.387], [7.461, 2.53, 10.157], [4.502, 2.638, 5.862], [7.608, 0.792, 7.794], [0.862, 3.185, 7.79], [8.03, 2.126, 8.665], [5.918, 6.395, 10.946], [2.621, 5.452, 13.693], [0.984, 5.016, 10.207], [9.959, 5.845, 7.832], [2.048, 3.235, 6.69], [5.286, 7.782, 11.474], [10.395, 0.1, 8.227], [6.96, 6.87, 9.753], [1.39, 3.783, 9.217], [3.802, 5.15, 6.058], [4.389, 9.791, 9.98], [0.089, 5.619, 21.579], [8.996, 0.065, 7.365], [0.366, 4.8, 11.762], [8.293, 0.986, 12.464], [0.916, 9.347, 7.966], [0.259, 0.162, 11.196], [5.783, 2.792, 10.018], [6.356, 5.603, 12.272], [6.688, 1.162, 6.478], [2.273, 3.232, 12.501], [2.917, 7.122, 7.574], [2.48, 0.564, 13.69], [6.474, 1.577, 21.636], [1.594, 3.352, 22.051], [1.032, 0.344, 22.248], [6.847, 0.188, 26.684], [7.745, 3.164, 20.837], [9.605, 2.294, 21.553], [8.776, 5.965, 25.044], [0.876, 1.589, 19.389], [4.802, 5.983, 18.532], [10.041, 3.924, 24.303], [4.668, 2.587, 13.856], [6.99, 10.031, 21.784], [4.38, 4.885, 20.151], [6.04, 6.248, 23.734], [2.676, 9.435, 21.461], [5.085, 7.25, 22.23], [0.28, 2.311, 23.279], [5.374, 5.765, 25.554], [7.107, 9.645, 19.771], [5.658, 2.262, 23.751], [8.111, 7.353, 17.422], [3.687, 9.356, 25.512], [8.272, 6.253, 21.242], [10.452, 5.868, 23.71], [7.713, 7.543, 24.338], [3.308, 0.089, 19.854], [5.562, 1.103, 18.893], [4.46, 2.966, 22.176], [6.759, 4.766, 26.528], [6.251, 6.539, 20.64], [0.479, 7.466, 24.808], [5.607, 9.807, 25.494], [9.675, 8.173, 18.329], [6.9, 8.234, 22.628], [7.52, 2.631, 24.594], [3.687, 0.527, 22.469], [3.971, 5.521, 22.021], [8.433, 2.048, 19.204], [2.098, 2.428, 24.429], [8.988, 10.016, 21.955], [2.851, 0.5, 24.256], [6.172, 7.835, 25.664], [6.081, 3.753, 19.729], [4.474, 1.529, 20.63], [8.629, 4.786, 19.794], [6.492, 0.22, 23.876], [4.732, 4.052, 24.53], [9.169, 7.292, 22.879], [3.62, 6.496, 26.056], [3.026, 4.074, 23.303], [5.057, 9.225, 21.307], [1.126, 7.044, 20.475], [8.655, 9.222, 24.955], [9.999, 0.756, 24.399], [2.358, 5.296, 19.724], [9.011, 2.352, 26.633], [6.597, 2.849, 16.869], [1.947, 5.591, 24.021], [4.567, 1.242, 25.08], [10.249, 0.375, 20.491], [4.007, 4.098, 16.422], [8.289, 0.881, 25.514], [3.661, 2.985, 19.421], [10.337, 9.251, 23.572], [8.413, 4.008, 25.729], [0.701, 6.837, 18.478], [1.106, 8.181, 22.21], [9.406, 7.543, 20.179], [2.57, 7.624, 24.812], [1.565, 9.555, 24.56], [4.771, 2.647, 17.612], [7.492, 0.568, 18.347], [1.706, 8.459, 14.449], [2.767, 6.064, 17.337], [10.144, 4.097, 14.486], [1.014, 9.293, 19.909], [9.314, 4.475, 16.895], [7.419, 7.666, 15.243], [0.749, 1.502, 16.191], [1.832, 0.146, 17.783], [9.398, 10.158, 18.676], [0.426, 8.865, 16.75], [7.811, 4.552, 22.238], [7.266, 5.018, 17.821], [8.251, 3.695, 10.876], [5.106, 8.497, 19.089], [9.642, 8.918, 14.509], [4.716, 6.933, 15.593], [8.624, 4.906, 12.75], [3.832, 1.311, 16.524], [7.733, 0.42, 16.383], [7.198, 5.502, 15.07], [8.058, 9.889, 12.832], [0.563, 3.773, 19.911], [3.165, 7.718, 20.421], [2.315, 2.702, 14.968], [9.117, 2.176, 15.826], [7.428, 1.23, 11.13], [5.716, 0.82, 14.729], [5.007, 4.915, 14.273], [3.61, 1.681, 11.583], [3.56, 8.166, 23.16]]}, "structure_after_r2SCAN": {"cell_angstrom": [10.5, 10.5, 32.0], "elements": "Si O O Si Si Si Si O O Si Si O Si O O O O O O Si O O Si O O O O Si O Si O Si O O O O O O Si O O O Si O Si O Si Si O Si O Si Si O O Si O O O O O O O Si O Si O O O O O O O O O O Hf O O O O O O Hf Hf O Hf Hf Hf Hf O Hf O O Hf Hf Hf O O O O O O Hf Hf O O O O O O O Hf O O Hf O O O O O Hf O Hf O O O O O O O Hf O Hf O Hf Hf O O O Hf O Hf Hf O Pr O O O Pr O Pr O O O Pr O Pr O O Pr O O O O Pr O Pr Pr O Pr Pr Pr O", "tags": "111001111100101010001101100110101000101010111000011100101001101101110101111211211211111112111211211121221121112122111221211122121221121121112211111111111111111111111111111111", "positions_angstrom": [[4.549, 8.348, 15.804], [9.97, 1.138, 12.113], [7.926, 1.862, 13.661], [3.596, 3.694, 6.706], [5.059, 10.08, 8.526], [0.476, 8.055, 15.144], [2.084, 4.766, 12.326], [8.67, 7.246, 12.734], [10.584, 6.461, 15.278], [2.789, 9.427, 13.581], [6.963, 6.134, 8.294], [6.933, 4.547, 8.584], [9.31, 8.704, 12.797], [4.485, 0.013, 5.316], [4.123, 9.308, 14.568], [4.47, 0.942, 7.83], [3.168, 8.825, 12.124], [0.477, 1.61, 7.973], [4.698, 9.013, 7.378], [1.615, 8.083, 7.165], [5.933, 8.985, 16.351], [10.434, 5.935, 9.403], [4.222, 6.594, 6.659], [1.794, 0.549, 10.798], [0.071, 9.14, 11.894], [10.227, 4.294, 7.316], [6.672, 10.283, 8.693], [10.566, 4.84, 15.675], [3.49, 8.344, 17.028], [5.058, 1.201, 6.313], [1.463, 4.366, 16.292], [3.952, 9.093, 5.915], [9.944, 10.478, 9.769], [4.401, 7.62, 5.378], [2.312, 8.982, 5.956], [0.42, 6.954, 7.093], [4.966, 5.35, 10.113], [8.428, 6.353, 7.591], [5.399, 4.116, 9.163], [5.656, 6.439, 7.402], [2.441, 5.498, 10.858], [4.059, 3.789, 8.254], [4.634, 9.14, 11.494], [5.246, 10.355, 12.35], [7.478, 2.52, 10.159], [4.502, 2.638, 5.862], [7.608, 0.792, 7.794], [0.862, 3.185, 7.79], [8.03, 2.126, 8.665], [5.977, 6.345, 10.949], [2.78, 5.31, 13.647], [1.011, 5.031, 10.198], [9.959, 5.845, 7.832], [2.048, 3.235, 6.69], [5.388, 7.74, 11.49], [10.395, 0.1, 8.227], [6.996, 6.849, 9.753], [1.39, 3.783, 9.217], [3.802, 5.15, 6.058], [4.418, 9.755, 9.965], [0.314, 5.36, 21.274], [8.996, 0.065, 7.365], [0.43, 4.831, 11.762], [8.383, 0.95, 12.41], [0.916, 9.347, 7.966], [0.325, 0.11, 11.136], [5.791, 2.778, 10.021], [6.424, 5.511, 12.239], [6.688, 1.162, 6.478], [2.307, 3.175, 12.352], [2.917, 7.122, 7.574], [2.471, 0.48, 13.535], [6.73, 1.314, 21.28], [1.803, 3.096, 21.746], [1.311, 0.111, 21.989], [7.082, -0.088, 26.379], [7.966, 2.946, 20.472], [9.799, 2.038, 21.193], [9.012, 5.688, 24.739], [1.118, 1.346, 19.154], [5.009, 5.806, 18.186], [10.276, 3.648, 23.998], [4.699, 2.472, 13.654], [7.23, 9.747, 21.503], [4.571, 4.71, 19.821], [6.272, 5.981, 23.436], [2.971, 9.153, 21.159], [5.323, 6.961, 21.932], [0.509, 2.046, 22.965], [5.61, 5.488, 25.248], [7.277, 9.4, 19.502], [5.886, 2.002, 23.457], [8.219, 7.209, 17.249], [3.922, 9.08, 25.207], [8.46, 6.042, 20.972], [10.693, 5.585, 23.411], [7.948, 7.266, 24.033], [3.614, -0.207, 19.542], [5.796, 0.964, 18.576], [4.686, 2.664, 21.912], [6.994, 4.49, 26.222], [6.425, 6.269, 20.293], [0.714, 7.189, 24.503], [5.842, 9.531, 25.188], [9.826, 7.979, 18.134], [7.224, 7.866, 22.222], [7.756, 2.355, 24.289], [3.945, 0.236, 22.175], [4.2, 5.231, 21.721], [8.558, 2.015, 18.648], [2.334, 2.151, 24.124], [9.227, 9.767, 21.68], [3.086, 0.223, 23.951], [6.408, 7.559, 25.359], [6.26, 3.561, 19.392], [4.713, 1.297, 20.324], [8.844, 4.601, 19.508], [6.727, -0.056, 23.571], [4.968, 3.775, 24.225], [9.439, 7.024, 22.612], [3.855, 6.22, 25.751], [3.249, 3.786, 23.004], [5.29, 8.921, 21.071], [1.348, 6.788, 20.194], [8.89, 8.946, 24.65], [10.234, 0.48, 24.094], [2.546, 5.075, 19.385], [9.247, 2.075, 26.328], [6.602, 2.795, 16.387], [2.183, 5.314, 23.716], [4.802, 0.966, 24.775], [10.574, 0.093, 20.276], [4.047, 3.961, 16.23], [8.524, 0.604, 25.209], [3.855, 2.774, 19.19], [10.572, 8.962, 23.296], [8.648, 3.731, 25.424], [0.844, 6.621, 18.221], [1.363, 7.932, 21.908], [9.616, 7.346, 19.969], [2.805, 7.347, 24.506], [1.801, 9.278, 24.255], [4.904, 2.508, 17.356], [7.699, 0.344, 18.102], [1.784, 8.342, 14.27], [2.907, 5.935, 17.095], [10.298, 3.938, 14.345], [1.287, 9.042, 19.626], [9.457, 4.329, 16.73], [7.496, 7.563, 15.083], [0.867, 1.37, 16.045], [2.036, -0.039, 17.513], [9.581, 9.972, 18.519], [0.592, 8.703, 16.593], [8.009, 4.297, 21.91], [7.398, 4.858, 17.579], [8.286, 3.68, 10.855], [5.319, 8.233, 18.818], [9.708, 8.767, 14.42], [4.895, 6.858, 15.302], [8.708, 4.848, 12.744], [3.947, 1.16, 16.316], [7.864, 0.255, 16.159], [7.381, 5.347, 14.929], [8.135, 9.854, 12.791], [0.743, 3.546, 19.589], [3.428, 7.418, 20.137], [2.399, 2.606, 14.806], [9.238, 2.094, 15.735], [7.478, 1.204, 11.104], [5.855, 0.738, 14.618], [5.189, 4.709, 14.212], [3.676, 1.576, 11.555], [3.806, 7.86, 22.869]]}, "notes_on_the_results": {"known_limit": "Where our DFT code holds a lanthanide's 4f shell in the core, it uses pslibrary's PAW files with an added f projector. That projector was set by agreement with VASP, so a repeat in VASP isn't wholly independent. "}, "run_times": ["melt and quench of 2 cells with the learned potential PET-MAD, 64 runs (174 atoms): 2,315 to 6,805 s each on 4 vCPUs (AMD EPYC, Intel Xeon).", "r²SCAN relaxation in our DFT code, 128 runs (174 atoms): 188 to 1,014 s each on 16 vCPUs (AMD EPYC, Intel Xeon).", "HSE06 single point in our DFT code, 4 runs (174 atoms): 614 to 946 s each on 16 vCPUs (AMD EPYC, Intel Xeon)."]}